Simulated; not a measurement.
{"defect": "Sn in place of Ga", "passivant": "H", "place": "0.2 Å into the amorphous InGaZnO₄ from interface 1, amorphous InGaZnO₄ under amorphous SiO₂", "stack": "amorphous SiO₂ on amorphous InGaZnO₄", "series": ["H beside Sn on the Ga site of amorphous InGaZnO₄ in a stack of amorphous SiO₂ on amorphous InGaZnO₄, by its depth at interface 1, amorphous InGaZnO₄ under amorphous SiO₂"], "model": "The clean cell has 245 atoms and is 11.0 × 11.0 Å in the plane. It repeats 14 Å of amorphous InGaZnO₄ and 12 Å of amorphous SiO₂, with no vacuum. The periodic stack has 14 Å of amorphous InGaZnO₄ and 12 Å of amorphous SiO₂, with two abrupt interfaces and no hydrogen. Both glasses were melted and quenched together, with walls to keep their cations from mixing, on the learned potential NEP89, and then annealed on the learned potential PET-MAD, while a restraint kept the layers from polarising along the normal. This one was chosen from 8 that r²SCAN relaxed, by their energies, gaps, built-in fields and odd coordinations. r²SCAN aged it by keeping whichever of 644 local disturbances lowered it, and relaxed its atoms and its period at a fixed area. The disorder of so small a cell leaves a built-in field of about 0.6 V/nm in the amorphous SiO₂, in r²SCAN. It is one model of many possible local structures.", "method": "Plane-wave PAW DFT in our DFT code, with waves that fade out about a cutoff of 510 eV and end at 561, the one k-point (¼, ¼, ¼) and 0.01 eV of Gaussian smearing. The meta-GGA r²SCAN and the screened hybrid HSE06 each relaxed all the atoms, at a fixed lattice. The learned potential PET-MAD, which knows no charge, relaxed 42 starts of the bare defect and 86 with the passivant, and proposed their forms. Rough neutral single points, and then the relaxed states' orbitals, suggested which charges could be stable with the Fermi level between about -0.4 and 4.2 eV on HSE06's scale below. No charge past ±4 was tried, nor past ±2 in a cell that differs from the clean one only by an O atom or an added H. r²SCAN relaxed the likeliest forms, and any that were built by rule, with the charge +1 or 0 when bare and +2, +1, 0 or −2 with the passivant. In each charge that the bare defect or the passivated one held, it also relaxed any new form among the lowest two that another learned potential found from those forms and 32 or more distortions. For the bare and the passivated defect that search had two rounds, whose starts and forms are counted together, repeats included. The second had more and other distortions, and handed up to twice as many forms to r²SCAN. HSE06 relaxed the lowest of them, and further starts. Each charge's lowest state was then solved again with a free spin and a search for lower electronic states. A charge counts only if it stays at the defect, and its periodic images are removed by this study's own solution of Komsa and Pasquarello's model for layered dielectrics. The single points are only of the charges that HSE06 holds. So small a cell can't show a shallow level. A layer's band edges are calculated apart, in the same functional on a k-mesh, and lined up by the potential at its inner atoms. They are the bulk material's, and lack a thin layer's confinement, though a monolayer's are those of the lone sheet. A crystal's have r²SCAN's shift from spin–orbit coupling, which nothing else has, and a glass's lie in the tails of its bands. No energy has vibrations or temperature.", "known_errors": "Against 10 measured activation energies of H₂'s reaction with dangling bonds and of the H's loss, with zero-point terms, HSE06 was 0.35 eV off on average (16% of their size). That missed our marks, but beat predicting no change between like cases. The others' mean misses were: HISS 0.36 eV (17%), r²SCAN 0.39 eV (18%). At the Si and Ge of a channel, its barriers counted from H₂ in the gas were on average 0.33 eV too low (21%), and its energies to free an H atom 0.48 eV too high (18%). Some of the measured barriers count from H₂ dissolved in the oxide, which could move that first error by 0.1 eV (6%) either way. Those are all in Si, SiGe, SiC or SiO₂, and no other material's, passivant's or step's energy was checked. r²SCAN's anharmonic X–H stretches were on average 2.6% from 12 measured ones, some of them on free surfaces. That failed our check, as it did no better between like cases than predicting no change. Against 10 measured levels of dangling bonds at Si and SiC under SiO₂, HSE06 was 0.58 eV off on average (28% of the gap). That failed our check, as it did no better between like cases than predicting no change. On Si its +1/0 levels were on average 0.31 eV too low (28%), and its 0/−1 levels 0.13 eV too high (12%). On SiC those of a C adatom over a second-layer C, which may not be the measured centre, were 2.01 eV too high (62%). Against 46 measured levels of main-group defects in bulk crystals, placed in the middle of such stacks' channels, HSE06 gave a value for 43, and was 0.13 eV off on average (7% of the gap). That missed our marks, but beat predicting no change between like cases. Against 24 measured levels of transition metals placed likewise, HSE06 was 0.18 eV off on average (13% of the gap). That passed our check. Against 9 measured levels in insulators, which are less surely assigned, HSE06 gave a value for 7, and was 0.54 eV off on average (8% of the insulator's calculated gap), mostly too low. That missed our marks, but beat predicting no change between like cases. Against 36 measured valence offsets at insulators, HSE06 was 0.73 eV off on average (36% of their size), mostly too low. That missed our marks, but beat predicting no change between like cases. HSE06's isotropic hyperfine couplings were a median of 22% from 9 measured ones. That missed our marks, but beat predicting no change between like cases. This stack's HSE06 barrier for holes from amorphous InGaZnO₄ into amorphous SiO₂, as a mean over its interfaces, is 0.81 eV (51%) under one laboratory's measurement. A 4×4 k-mesh moved r²SCAN's formation energies of seven defects by up to 0.03 eV (about 1%) in a stack on Si that is 12 Å wide, and a Si vacancy's by 0.18 eV (about 5%) in one of 11 Å. The search for forms had one round unless the method says two, and it can miss a lower one, above all in a glass. After one round, a harder search put some charge over 0.1 eV lower in r²SCAN in 18 of 70 random defects, by 0.55 eV on average (19% of those formation energies) and up to 1.3. After two, a third round did so in 8 of 50 others, by 0.47 eV on average (23% of those formation energies) and up to 1.0. A state with fewer than two unpaired electrons had our DFT code's light search for lower electronic states, and its standard one lowered none of 180 such states. In 139 defects, VASP's r²SCAN levels on the same structures differed by 0.02 eV on average (0.8% of the first layer's HSE06 gap). In 73 cases drawn at random, a wider search from another seed found a passivated form over 0.1 eV lower in r²SCAN for 21, by up to 3.44 eV (74% of its binding energy). In 69 cases, VASP's r²SCAN binding energy on the same structures differed by 0.03 eV on average (0.5%).", "notes": ["The lone interstitial: In HSE06's charge +1 it brings the new bonds Zn45–O140 and O225–H246.", "Bare: None of the other charges that were tried gave HSE06 a deep level in that range. This cell can't show a shallow level.", "With the passivant: In charge +2 the atoms ended in different forms in HSE06 and r²SCAN, so part of their difference is one of structure.", "With the passivant: A level within about 1 eV of an edge of amorphous InGaZnO₄ may be that of a carrier which the glass traps by itself, beside the defect.", "With the passivant: At a level outside the gap of amorphous InGaZnO₄, one of the two charges would in time give its carrier to those bands. It stays at the defect here, since this thin cell's gap is wider or its own atoms hold it."], "conventions": "Edges, levels and orbitals count from each functional's own valence edge of amorphous InGaZnO₄, where that layer comes nearest to the bare defect, though a lone interstitial inside that layer counts from the edge at its own place. A built-in field makes that edge vary with depth, which moves any energy that changes the charge. A binding energy is what it takes to remove the passivant, and a reaction energy is negative where passivation gives energy off. An energy at an edge or at mid-gap has the Fermi level there in amorphous InGaZnO₄, and each defect in its lowest held charge. Atoms keep their numbers in the clean stack, added ones follow those, and z runs across the layers. Each near atom is at its periodic image nearest the defect, so a bond may cross the cell's edge. An IAO charge is an atom's charge in our DFT code's intrinsic atomic orbitals.", "band_edges_eV": {"HSE06": {"amorphous InGaZnO₄": {"valence": 0.0, "conduction": 2.62}, "amorphous SiO₂": {"valence": -0.38, "conduction": 7.09}}, "HISS": {"amorphous InGaZnO₄": {"valence": 0.0, "conduction": 3.55}, "amorphous SiO₂": {"valence": -0.51, "conduction": 8.03}}, "TASK": {"amorphous InGaZnO₄": {"valence": 0.0, "conduction": 2.47}, "amorphous SiO₂": {"valence": -0.58, "conduction": 7.92}}, "r²SCAN": {"amorphous InGaZnO₄": {"valence": 0.0, "conduction": 1.51}, "amorphous SiO₂": {"valence": -0.39, "conduction": 5.97}}}, "binding_energy_eV": {"against a free H atom": {"at the valence edge": {"HSE06": 5.3, "HISS": 5.94, "r²SCAN": 4.37}, "at mid-gap": {"HSE06": 3.98, "HISS": 4.16, "r²SCAN": 3.61}, "at the conduction edge": {"HSE06": 2.67, "HISS": 2.39, "r²SCAN": 2.86}}}, "reaction_energy_at_mid-gap_eV": {"exchanging atoms with H₂ molecules": {"HISS": -1.9}}, "effect on the gap of amorphous InGaZnO₄": {"bare, it has the charge +1 across the gap, as a fixed charge or an ionised donor; with the passivant, it has the charge +2 across the gap, as a fixed charge or an ionised donor": ["HSE06", "HISS", "r²SCAN"], "bare, it has the charge +1 across the gap, as a fixed charge or an ionised donor; with the passivant, it has a deep level in the gap": ["TASK"]}, "lowest_held_charges_as_the_Fermi_level_rises_through_that_gap": {"bare": {"HSE06": ["+1"], "HISS": ["+1"], "TASK": ["+1"], "r²SCAN": ["+1"]}, "passivated": {"HSE06": ["+2"], "HISS": ["+2"], "TASK": ["+2", "0"], "r²SCAN": ["+2"]}}, "charge_transition_levels_eV": {"bare": "No deep level was found.", "passivated": {"+2/0": {"HSE06": 3.24, "HISS": 3.97, "TASK": 2.38, "r²SCAN": 2.3}}}, "agreement_of_the_functionals": {"spread_of_the_binding_energy_at_mid-gap": "0.55 eV, or 14% of HSE06's binding energy", "all_give_the_reaction_with_the_elements_one_sign": true}, "bare_at_mid-gap_in_HSE06": [{"charge": "+1", "net_spin_moment_mu_B": 0, "atoms": [{"atom": "Sn246", "bonds_angstrom": {"O194": 1.991, "O65": 1.995, "O241": 1.996, "O245": 2.016, "O67": 2.035}, "iao_charge": 1.81}], "new_bonds_angstrom": {"O65–Sn246": 1.99, "O67–Sn246": 2.04, "O194–Sn246": 1.99, "O241–Sn246": 2.0, "O245–Sn246": 2.02}, "largest_move_of_a_host_atom_angstrom": {"within 5 Å": 0.13, "beyond": 0.08}, "included_correction_for_periodic_images_eV": 0.08}], "passivated_in_HSE06": [{"charge": "+2", "net_spin_moment_mu_B": 0, "atoms": [{"atom": "Sn246", "bonds_angstrom": {"O245": 1.982, "O65": 1.989, "O241": 1.99, "O194": 1.996, "O67": 2.047}, "iao_charge": 1.81}, {"atom": "H247", "bonds_angstrom": {"O176": 0.999}, "iao_charge": 0.38}, {"atom": "In25", "bonds_angstrom": {"O83": 2.045, "O202": 2.067, "O188": 2.121, "O123": 2.124, "O203": 2.13}, "iao_charge": 1.21, "iao_charge_in_the_clean_stack": 1.19}, {"atom": "O184", "bonds_angstrom": {"Si151": 1.64, "Zn52": 1.928, "In30": 2.147}, "bond_angles_degrees": [107.3, 122.9, 129.0], "iao_charge": -1.0, "iao_charge_in_the_clean_stack": -1.01}, {"atom": "In30", "bonds_angstrom": {"O107": 2.012, "O127": 2.073, "O184": 2.147, "O123": 2.218, "O202": 2.29}, "iao_charge": 1.33, "iao_charge_in_the_clean_stack": 1.3}, {"atom": "O176", "bonds_angstrom": {"H247": 0.999, "Si147": 1.683, "Ga11": 2.181}, "bond_angles_degrees": [111.0, 121.8, 126.9], "iao_charge": -0.79, "iao_charge_in_the_clean_stack": -0.86}, {"atom": "Zn54", "bonds_angstrom": {"O62": 1.972, "O205": 2.033, "O224": 2.054, "O108": 2.163}, "bond_angles_degrees": [79.6, 104.3, 106.6, 112.6, 117.5, 134.4], "iao_charge": 1.52, "iao_charge_in_the_clean_stack": 1.52}, {"atom": "O61", "bonds_angstrom": {"Ga11": 1.784, "Ga14": 1.798}, "bond_angles_degrees": [141.1], "iao_charge": -0.86, "iao_charge_in_the_clean_stack": -0.92}], "new_bonds_angstrom": {"In30–O184": 2.15, "Zn53–O123": 2.2, "Zn54–O108": 2.16, "O65–Sn246": 1.99, "O67–Sn246": 2.05, "O176–H247": 1.0, "O194–Sn246": 2.0, "O241–Sn246": 1.99, "O245–Sn246": 1.98}, "broken_bonds_angstrom": {"In25–O184": 2.94, "In30–O176": 3.52, "Zn54–O61": 3.17}, "largest_move_of_a_host_atom_angstrom": {"within 5 Å": 1.19, "beyond": 0.68}, "included_correction_for_periodic_images_eV": 0.23, "near_atoms_angstrom": {"O194": [1.34, 0.35, 0.77], "Sn246": [0.21, 1.6, -0.29], "H247": [-0.29, -1.81, 0.05], "O176": [-1.06, -1.66, -0.58], "O65": [-0.88, 0.85, -1.77], "O241": [-1.48, 1.6, 0.77], "Si149": [1.53, -0.91, 1.81], "O107": [0.79, -2.15, 1.14], "Ga11": [-0.78, -0.87, -2.59], "O67": [2.05, 1.86, -1.14], "Zn56": [3.04, 0.33, -0.34], "Si147": [-2.53, -1.98, 0.19], "Si169": [-1.45, 2.08, 2.35], "O135": [-2.22, -1.98, 1.77], "O61": [0.71, -1.74, -3.02], "O245": [0.48, 3.57, -0.19], "O109": [-0.09, 2.96, 2.46], "Ga14": [2.43, -1.91, -2.5], "In30": [1.36, -3.97, 0.51], "O123": [2.56, -3.26, -1.21], "Zn52": [2.48, 3.59, -0.15], "O205": [-1.19, -0.04, -4.34], "O202": [0.45, -5.05, -1.3], "O127": [-5.18, 1.11], "O188": [2.05, 4.03, -3.16], "In25": [2.21, -5.01, -2.37], "O203": [0.96, -4.39, -3.99], "Zn54": [-0.34, -1.02, -5.91], "O184": [2.75, 5.4, 0.46], "Si151": [4.08, -5.14, 1.3], "O224": [0.84, -2.68, -6.1], "O108": [-2.43, -1.21, -6.41], "O62": [0.57, 0.35, -7.0], "O83": [4.24, -5.28, -2.38]}}, {"charge": "0", "net_spin_moment_mu_B": 0, "atoms": [{"atom": "Sn246", "bonds_angstrom": {"O245": 2.21, "O65": 2.234, "O241": 2.235, "O67": 2.249}, "bond_angles_degrees": [72.0, 79.9, 94.5, 96.6, 99.6, 165.5], "iao_charge": 1.0}, {"atom": "H247", "bonds_angstrom": {"O176": 0.979}, "iao_charge": 0.39}, {"atom": "In25", "bonds_angstrom": {"O83": 2.039, "O188": 2.092, "O202": 2.112, "O203": 2.127, "O123": 2.153}, "iao_charge": 1.16, "iao_charge_in_the_clean_stack": 1.19}, {"atom": "O184", "bonds_angstrom": {"Si151": 1.644, "Zn52": 1.995, "In30": 2.182}, "bond_angles_degrees": [104.8, 119.8, 133.0], "iao_charge": -0.99, "iao_charge_in_the_clean_stack": -1.01}, {"atom": "In30", "bonds_angstrom": {"O107": 1.997, "O127": 2.026, "O184": 2.182, "O123": 2.191}, "bond_angles_degrees": [78.2, 91.3, 98.5, 126.4, 128.8, 130.5], "iao_charge": 1.29, "iao_charge_in_the_clean_stack": 1.3}, {"atom": "O176", "bonds_angstrom": {"H247": 0.979, "Si147": 1.692, "Ga11": 2.209}, "bond_angles_degrees": [107.2, 121.1, 122.8], "iao_charge": -0.78, "iao_charge_in_the_clean_stack": -0.86}, {"atom": "O202", "bonds_angstrom": {"Si157": 1.641, "Zn49": 2.053, "In25": 2.112}, "bond_angles_degrees": [95.5, 120.4, 143.6], "iao_charge": -1.0, "iao_charge_in_the_clean_stack": -0.91}, {"atom": "Zn49", "bonds_angstrom": {"O203": 1.948, "O226": 2.024, "O202": 2.053, "O61": 2.064}, "bond_angles_degrees": [81.8, 91.0, 97.1, 108.4, 123.5, 140.0], "iao_charge": 1.54, "iao_charge_in_the_clean_stack": 1.52}], "new_bonds_angstrom": {"Ga9–O231": 2.23, "In30–O184": 2.18, "Zn49–O61": 2.06, "Zn49–O202": 2.05, "Zn53–O123": 2.22, "Zn54–O108": 2.24, "O65–Sn246": 2.23, "O67–Sn246": 2.25, "O176–H247": 0.98, "O241–Sn246": 2.23, "O245–Sn246": 2.21}, "broken_bonds_angstrom": {"In25–O184": 2.75, "In30–O176": 3.42, "In30–O202": 2.85, "Zn49–O100": 3.19, "Zn49–O178": 2.72, "Zn54–O61": 3.21, "Zn56–O105": 2.83}, "largest_move_of_a_host_atom_angstrom": {"within 5 Å": 1.26, "beyond": 0.59}, "localised_orbitals": [{"eV": 2.03, "spin": "both", "filling": 1.0, "share_on_the_near_atoms": 0.87, "largest_shares": {"Sn246": 0.38, "O241": 0.12, "O67": 0.11, "O194": 0.09}}], "included_correction_for_periodic_images_eV": 0.0}], "hydrogen's_vibrations_in_r²SCAN": {"charge": "+2", "stretches_with_only_that_bond's_atoms_moving_per_cm": [{"bond": "O176–H247", "length_angstrom": 1.007, "with_H": {"harmonic": 2881, "anharmonic_fundamental": 2414}, "with_D": {"harmonic": 2097, "anharmonic_fundamental": 1857}}], "harmonic_modes_of_its_H_with_all_other_atoms_held_per_cm": [958, 1193, 2791], "their_zero_point_energy_eV": {"H": 0.306, "D": 0.217}}, "higher_forms_with_the_passivant": {"charge +2": {"r²SCAN": [{"eV_higher": 0.04, "net_spin_moment_mu_B": 0, "new_bonds_angstrom": {"Ga9–O231": 2.12, "In26–O234": 2.44, "In30–O184": 2.18, "In30–O244": 2.37, "Zn49–O61": 2.06, "Zn49–O202": 2.15, "Zn52–O188": 2.28, "Zn53–O123": 2.22, "Zn54–O108": 2.2, "O65–Sn246": 2.01, "O67–Sn246": 2.03, "O176–H247": 1.0, "O194–Sn246": 2.01, "O241–Sn246": 2.01, "O245–Sn246": 2.0}, "broken_bonds_angstrom": {"Ga20–O242": 2.71, "In25–O184": 2.7, "In30–O176": 3.49, "Zn49–O100": 3.14, "Zn49–O178": 2.77, "Zn54–O61": 3.28}}, {"eV_higher": 0.09, "net_spin_moment_mu_B": 0, "new_bonds_angstrom": {"Zn54–O108": 2.2, "O65–Sn246": 2.01, "O67–Sn246": 2.04, "O123–H247": 0.98, "O194–Sn246": 2.01, "O241–Sn246": 2.01, "O245–Sn246": 2.04}, "broken_bonds_angstrom": {"Zn54–O61": 2.8}}, {"eV_higher": 1.0, "net_spin_moment_mu_B": 0, "new_bonds_angstrom": {"Zn52–O188": 2.19, "O65–Sn246": 1.98, "O67–Sn246": 2.0, "O194–Sn246": 1.98, "O241–Sn246": 1.99, "O245–Sn246": 2.2, "O245–H247": 1.04}}, {"eV_higher": 1.19, "net_spin_moment_mu_B": 0, "new_bonds_angstrom": {"O65–Sn246": 1.98, "O67–Sn246": 2.02, "O194–Sn246": 1.97, "O241–Sn246": 2.19, "O241–H247": 0.98, "O245–Sn246": 1.98}, "broken_bonds_angstrom": {"In22–O241": 2.87}}, {"eV_higher": 1.22, "net_spin_moment_mu_B": 0, "new_bonds_angstrom": {"O65–Sn246": 1.98, "O67–Sn246": 2.02, "O194–Sn246": 1.97, "O241–Sn246": 2.19, "O241–H247": 0.98, "O245–Sn246": 1.98}, "broken_bonds_angstrom": {"In22–O241": 2.89}}, {"eV_higher": 1.27, "net_spin_moment_mu_B": 0, "new_bonds_angstrom": {"Ga9–O231": 2.17, "O65–Sn246": 2.06, "O65–H247": 1.0, "O67–Sn246": 2.03, "O194–Sn246": 1.98, "O241–Sn246": 2.01, "O245–Sn246": 2.0}, "broken_bonds_angstrom": {"In22–O65": 2.87, "Zn50–O220": 2.9, "Zn60–O62": 2.96}}]}, "charge 0": {"HSE06": [{"eV_higher": 0.32, "net_spin_moment_mu_B": 0, "new_bonds_angstrom": {"Ga11–H247": 1.64, "In40–O224": 2.35, "Zn49–O61": 2.1, "Zn52–O188": 2.29, "Zn54–O108": 2.25, "O65–Sn246": 1.98, "O67–Sn246": 2.03, "O194–Sn246": 2.0, "O241–Sn246": 2.01, "O245–Sn246": 2.02}, "broken_bonds_angstrom": {"Zn54–O224": 2.64}}], "r²SCAN": [{"eV_higher": 0.17, "net_spin_moment_mu_B": 0, "new_bonds_angstrom": {"Ga11–H247": 1.65, "In40–O224": 2.37, "Zn49–O61": 2.08, "Zn52–O188": 2.24, "Zn54–O108": 2.26, "O65–Sn246": 1.99, "O67–Sn246": 2.04, "O194–Sn246": 2.0, "O241–Sn246": 2.03, "O245–Sn246": 2.02}, "broken_bonds_angstrom": {"Zn54–O224": 2.56}}, {"net_spin_moment_mu_B": 0, "new_bonds_angstrom": {"Ga9–O231": 2.17, "In30–O184": 2.21, "Zn49–O61": 2.04, "Zn49–O202": 2.12, "Zn53–O123": 2.2, "Zn54–O108": 2.27, "O65–Sn246": 2.21, "O67–Sn246": 2.25, "O194–H247": 1.04, "O241–Sn246": 2.21, "O245–Sn246": 2.16}, "broken_bonds_angstrom": {"Ga20–O242": 2.75, "In25–O184": 2.65, "In30–O176": 3.3, "Zn49–O100": 3.16, "Zn49–O178": 2.7, "Zn54–O61": 3.07, "Zn56–O105": 2.62}}, {"eV_higher": 0.31, "net_spin_moment_mu_B": 0, "new_bonds_angstrom": {"O65–Sn246": 2.08, "O67–Sn246": 2.07, "O194–Sn246": 2.05, "O241–Sn246": 2.06, "O245–Sn246": 2.13, "Sn246–H247": 1.86}}]}}, "charges_tried_and_not_held_with_the_passivant": {"HSE06": {"+1": "an electron lay in the stack's own empty states, wholly or in part"}, "r²SCAN": {"+1": "an electron lay in the stack's own empty states, wholly or in part", "−2": "an electron lay in the stack's own empty states, wholly or in part"}}, "run_times": ["r²SCAN relaxation in our DFT code, 65 runs (245 to 246 atoms): 71 to 2,477 s each on 16 vCPUs (AMD EPYC, AMD EPYC 9755, AMD EPYC 9R45, Intel Xeon, Intel Xeon 6975P-C, Intel Xeon Platinum 8375C).", "search of the defect's forms with the learned potential PET-MAD, 6 runs (245 to 246 atoms): 182 to 752 s each on 16 vCPUs (AMD EPYC, Intel Xeon).", "r²SCAN single point with a search for lower states in our DFT code, 9 runs (245 to 246 atoms): 120 to 524 s each on 16 vCPUs (AMD EPYC, Intel Xeon).", "r²SCAN rough single points on the proposed forms in our DFT code, 15 runs (245 to 246 atoms): 73 to 271 s each on 16 vCPUs (AMD EPYC, AMD EPYC 9755, Intel Xeon, Intel Xeon 6975P-C, Intel Xeon Platinum 8375C).", "relaxations with a learned potential, and not DFT, 12 runs (245 to 246 atoms): 8 to 20 s each on one shared H100.", "HSE06 relaxation in our DFT code, 6 runs (245 to 246 atoms): 16 to 69 s each on one H200.", "HSE06 single point with a search for lower states in our DFT code, 2 runs (245 to 246 atoms): 36 to 39 s each on one H200.", "HSE06 relaxation in our DFT code, 6 runs (245 to 246 atoms): 645 to 4,182 s each on 16 vCPUs (AMD EPYC, Intel Xeon).", "HSE06 single point with a search for lower states in our DFT code, 3 runs (245 to 246 atoms): 668 to 1,038 s each on 32 vCPUs (AMD EPYC).", "HISS single point with a search for lower states in our DFT code, 3 runs (245 to 246 atoms): 824 to 1,136 s each on 32 vCPUs (AMD EPYC, Intel Xeon).", "HISS single point with a search for lower states in our DFT code (245 atoms): 61 s on one H200.", "TASK single point with a search for lower states in our DFT code, 4 runs (245 to 246 atoms): 119 to 478 s each on 16 vCPUs (AMD EPYC, Intel Xeon).", "r²SCAN displacements of hydrogen in our DFT code (246 atoms): 486 s on 16 vCPUs (AMD EPYC).", "HSE06 relaxation in our DFT code (246 atoms): 61 s on one H100.", "HSE06 single point with a search for lower states in our DFT code (246 atoms): 37 s on one H100."]}